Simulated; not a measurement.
{"formula": "La4In5", "space_group": "P6_3/mcm", "property": "orbital make-up of the electronic states", "method": {"name": "r²SCAN, with Löwdin's projections of the states", "program": "our DFT code", "known_error": "In our tests on 61 crystals, our DFT code and VASP agreed within 0.05 eV on a centre and 1 point on a share nine times in ten, but another choice of orbitals often changes a share by 10 to 60% of itself, and typically moves a centre by 0.1 eV, or by 0.3 for an early metal's d and 0.7 for a metal's p."}, "notes": ["Our DFT code projects the states on free atoms' orbitals, made orthogonal by Löwdin's method, and our own script averages over energy, so counts and shares are approximate.", "A shell's centre is the mean energy of the middle 80% of its filled states, over all its element's atoms, and its marks are the means around their 10% and 90% points. Its count includes its share of the bonds, so a formally empty shell has one too.", "Energies are from the Fermi level, and states are counted down to −12 eV, or −17 for La 5d, In 5s and In 5p. A shell may have gaps between its marks, so its centre is a mean and needn't be a level. Weight in a distant band can pull a mark far out, and the centre too.", "Densities of states are of both spins, and are converged to about 5%, except beside narrow peaks and in dips. Those at the Fermi level are averaged over about 0.1 eV, so beside a steep edge they take in its tail.", "The rest of the states lies in shells that aren't named, such as most elements' outer s, or in no orbital, as between the atoms. Most metals' empty p shells aren't projected on, so their neighbours' counts and shares take in part of that weight.", "The d shell of La is wide enough to take in part of the neighbours' states, so its weight in the filled states and at the Fermi level can be too high.", "The f shell of La is empty in the free atom, so its count is mixed in from other states, and its weight in the filled states and at the Fermi level depends much on the projection.", "These states are calculated without spin–orbit coupling, which would split In 5p."], "values": {"filled_shells": {"La 5d": {"electrons_per_atom": 2.3, "centre_eV": -1.65, "lower_mark_eV": -5.2, "upper_mark_eV": -0.3}, "La 4f": {"electrons_per_atom": 0.1, "centre_eV": -0.97, "lower_mark_eV": -3.7, "upper_mark_eV": -0.1}, "In 5s": {"electrons_per_atom": 1.2, "centre_eV": -5.16, "lower_mark_eV": -6.6, "upper_mark_eV": -3.2}, "In 5p": {"electrons_per_atom": 1.8, "centre_eV": -1.56, "lower_mark_eV": -4.6, "upper_mark_eV": -0.4}}, "states_at_the_fermi_level_per_eV_per_atom": 0.79, "mean_states_per_eV_per_atom_in_ranges_from_the_fermi_level": {"−1.5 to 0 eV": 0.88, "−0.3 to 0 eV": 0.72, "0 to 0.3 eV": 0.81, "0 to 1.5 eV": 0.88}, "shares_at_the_fermi_level_percent": {"La 5d": 54, "In 5p": 31, "La 4f": 6, "In 5s": 4, "the rest": 4}, "states_at_the_fermi_level_per_eV_per_atom_of_its_element": {"La 5d": 0.97, "La 4f": 0.11, "In 5s": 0.054, "In 5p": 0.44}}, "structure": {"cell": {"a": 9.717, "c": 6.738}, "sites": [["La", "2b", 0, 0, 0], ["La", "6g", 0.369, 0, 0.25], ["In", "4d", "1/3", "2/3", 0], ["In", "6g", 0.6955, 0, 0.25]], "relaxed_in": "r²SCAN", "starting_structure": "a calculated one from the Alexandria database"}, "ground_state": {"method": "r²SCAN", "program": "our DFT code", "energy_above_hull_meV_per_atom": 109, "magnetic_order": "none"}, "notes_on_the_results": {"notes": ["Within 1.5 eV of the Fermi level the density of states, per eV and atom and averaged over about 0.1 eV, is highest (1.17) at the upper end of that range. Within 1.5 eV of the Fermi level it is lowest (0.60) at +0.30 eV."]}, "run_times": {"this_property": ["Our DFT code, r²SCAN single point with density of states (18 atoms, 150 k-points, 640-point k-mesh for the density of states): 63 s on 16 vCPUs (Intel Xeon)."]}}